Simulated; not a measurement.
{"formula": "NbS2", "space_group": "P-6m2", "property": "relaxed structure and formation energy", "method": {"name": "r²SCAN+rVV10", "program": "dft", "known_error": "On layered crystals in our tests, it missed measured formation enthalpies by 0.08 eV per atom and volumes by 1.9% on average. Its competing phases and elements may have used any of our builds. Put on one zero, their energies agreed within 0.13 meV per atom in nine of ten, but about one magnetic run in fifty ended in another state."}, "notes": ["A learned potential took the relaxation's first steps, and DFT finished it. No distortion of lower symmetry was looked for, except any that an order of spins or orbitals brings, so the crystal may be unstable against one.", "The hull is built from a list of measured and predicted phases of these elements, in the same method. Most of those were relaxed by a learned potential and then loosely by DFT, which in a few left the potential's cell as it was.", "In our tests the cohesive energies of 22 transition metals missed by 0.4 eV per atom on average, and a compound carries its elements' errors in proportion.", "The formation energy is relative to bcc Nb and orthorhombic S₈.", "Its gap is called direct or indirect in the zone of the magnetic cell, which is 4 times as large as the crystal's primitive cell and folds its bands.", "r²SCAN+rVV10 can choose the wrong magnetic order, or give one to a crystal that really has none."], "caution": "Some of these results are doubtful; see the notes after them.", "structure": {"cell": {"a": 3.339, "c": 6.683}, "sites": [["Nb", "1a", 0, 0, 0], ["S", "2h", "1/3", "2/3", 0.2334]], "relaxed_in": "r²SCAN+rVV10", "before_relaxation": {"source": "a calculated one from the Alexandria database", "space_group": "P-6m2", "cell": {"a": 3.356, "c": 7.149}, "sites": [["Nb", "1a", 0, 0, 0], ["S", "2h", "1/3", "2/3", 0.2192]]}}, "values": {"formation_energy_eV_per_atom": -1.198, "energy_above_hull_meV_per_atom": 28, "cohesive_energy_eV_per_atom": 5.51, "band_gap_eV": 0.05, "gap_is_direct": false, "least_direct_gap_eV": 0.34, "density_g_per_cm3": 4.04, "volume_Å3_per_atom": 21.51, "magnetic_order": "antiferromagnetic", "kind_of_order_is_decided_in_this_method": false, "net_moment_μB_per_formula_unit": 0.0, "dimensions_of_bonding": 2, "is_polar": false, "nearest_neighbours_Å": {"Nb–S": 2.48}, "neighbours": {"Nb": "6 S at 2.48 Å and 6 Nb at 3.34 Å [NbS₆ trigonal prism]", "S": "3 Nb at 2.48 Å"}, "lowest_mixture_of_other_formulas": [{"formula": "Nb25S48", "space_group": "Cm", "share_of_atoms": 0.901, "formation_energy_eV_per_atom": -1.252, "structure_is_from": "the Materials Project"}, {"formula": "NbS3", "space_group": "P2_1/m", "share_of_atoms": 0.099, "formation_energy_eV_per_atom": -0.973, "structure_is_from": "the Materials Project"}], "energy_above_that_mixture_meV_per_atom": 27}, "measured": ["Measured on NbS2 (2H, P63/mmc): band gap 0 eV (a metal, no gap).", "Measured on NbS2 (phase not stated): band gap 0 eV (a metal, no gap).", "Measured on NbS2 (phase not stated): cohesive energy 5.68 eV per atom.", "Measured on NbS2 (phase not stated): density 4.6 g/cm³.", "Measured on NbS2 (phase not stated): density 4.4 g/cm³.", "Measured on NbS2 (phase not stated): formation enthalpy -356 kJ/mol (298.15 K).", "Measured on NbS2 (phase not stated): formation enthalpy -356 kJ/mol, or -1.23 eV/atom (298.15 K)."], "notes_on_the_results": {"notes": ["Through its 6 S, Nb shares edges with 6 Nb.", "The strongest bonds, judged by their lengths, form layers, and the shortest contact between those is S–S at 3.56 Å.", "The crystal lies 28 meV per atom above another structure of this formula, one from the Materials Project in space group P6_3/mmc. That structure has a formation energy of −1.225 eV per atom and 19.4 Å³ per atom, and is listed with 6 atoms in its primitive cell. On its own mesh of k-points, that structure's gap is zero in r²SCAN+rVV10 (a full calculation may find another magnetic order, and a gap that differs by about 1 eV). The Materials Project or the COD lists a sample in that space group.", "The magnetic order is undecided, since the lowest states are too close to rank with confidence.", "In its magnetic order, a distortion shifts atoms by up to 0.01 Å, which is averaged out in the structure that is given.", "Calculated moments can open a gap as narrow as this crystal's in one that is really a metal, as r²SCAN's do in TaSe₂, though a real gap may also be wider."]}, "run_times": {"relaxation_and_ground_state": ["The learned potential PET-MAD, first guess at the structure, which DFT may not use (3 atoms): 11 s on 4 vCPUs (Intel Xeon).", "r²SCAN+rVV10 single point, 7 runs: from 6 s (3 atoms, 196 k-points, spin-polarised) to 15 s (6 atoms, 432 k-points, spin-polarised, light settings) on 4 vCPUs (AMD EPYC), summing to 69 s.", "r²SCAN+rVV10 single point, 5 runs (12 atoms, spin-polarised, light settings): from 11 s (288 k-points) to 13 s (216 k-points) on 16 vCPUs (AMD EPYC), summing to 59 s.", "r²SCAN+rVV10 relaxation (3 atoms, 726 k-points, spin-polarised, 8 steps): 23 s on 4 vCPUs (AMD EPYC).", "r²SCAN+rVV10 relaxation, 3 runs (spin-polarised): from 14 s (3 atoms, 4,000 k-points, 4 steps) to 32 s (12 atoms, 1,000 k-points, 2 steps) on 16 vCPUs (AMD EPYC), summing to 67 s.", "r²SCAN+rVV10 single point with band energies, 3 runs (12 atoms, 1,000 k-points, spin-polarised): from 29 s (bands at 17 k-points) to 42 s (bands at 171 k-points) on 16 vCPUs (AMD EPYC), summing to 1.7 min.", "Together these used 68 vCPU-minutes."]}}